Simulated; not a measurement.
{"series": "Si adatoms on bare faces of compounds and semiconductors", "what_changes": "the substrate", "about": "These values are gathered from the members' own records, and the series may have further members that aren't given here. A pair of members is compared in the methods that have both. The methods disagree on it if two put it in opposite orders, each by more than any stated margin, and it's otherwise too close to tell if one is within that margin. Signs are counted likewise. A percentage is null where the mean size is within the margin. Agreement between methods doesn't show that they're right.", "quantities": [{"quantity": "barrier for hopping, in the easiest direction, in eV", "methods_and_checks": ["Plane-wave PAW in the DFT code. Sites and paths were searched on a learned potential that was corrected to each member's first method, and were converged in every semilocal one, while any hybrid's values are single points. A barrier for hopping is the highest saddle on the lowest route that was found from the adatom's lowest site to a copy of it, less that site's energy. On flat faces, mostly of metals, r²SCAN+rVV10's barriers have a median error of 26% against 87 measurements, which misses our mark of 20%. Only 9 of them weren't on metals."], "members": [{"member": "bare AlN(10-10)", "r²SCAN+rVV10": 0.086, "rev-vdW-DF2": 0.077, "PBEsol": 0.221, "HSE06": 0.085}, {"member": "bare C54-TiSi₂(001)", "r²SCAN+rVV10": 1.089, "rev-vdW-DF2": 0.908, "RPBE": 0.968}, {"member": "bare CoSi₂(111), ending in a Si–Co–Si trilayer", "r²SCAN+rVV10": 0.845, "rev-vdW-DF2": 0.57, "RPBE": 0.674}, {"member": "bare GaAs(110)", "note": "Its own record lists a doubt, and the adatom is only metastable on the surface.", "r²SCAN+rVV10": 0.54, "rev-vdW-DF2": 0.478, "PBEsol": 0.568, "HSE06": 0.512}, {"member": "bare GaN(10-10)", "note": "Its own record lists a doubt, and the adatom is only metastable on the surface. A rearranged structure has an adsorption energy of -5.79 eV in r²SCAN+rVV10.", "r²SCAN+rVV10": 0.467, "rev-vdW-DF2": 0.412, "PBEsol": 0.298, "HSE06": 0.514}, {"member": "bare InAs(110)", "note": "Its own record lists a doubt, and the adatom is only metastable on the surface. A rearranged structure has an adsorption energy of -3.70 eV in r²SCAN+rVV10.", "r²SCAN+rVV10": 0.614, "rev-vdW-DF2": 0.559, "PBEsol": 0.723, "HSE06": 0.592}, {"member": "bare InP(110)", "note": "Its own record lists a doubt, and the adatom is only metastable on the surface.", "r²SCAN+rVV10": 0.442, "rev-vdW-DF2": 0.445, "PBEsol": 0.698, "HSE06": 0.452}, {"member": "bare MgO(100)", "note": "Its own record lists a doubt.", "r²SCAN+rVV10": 1.045, "rev-vdW-DF2": 0.754, "PBEsol": 0.702, "HSE06": 0.911}, {"member": "bare NiAl(110)", "r²SCAN+rVV10": 0.549, "rev-vdW-DF2": 0.468, "RPBE": 0.468}, {"member": "bare NiSi(010), in the setting Pnma, whose b is the shortest axis", "note": "Its own record lists a doubt.", "r²SCAN+rVV10": 1.05, "rev-vdW-DF2": 0.939, "RPBE": 0.984}, {"member": "bare RuAl(110)", "note": "Its own record lists a doubt.", "rev-vdW-DF2": 1.237, "r²SCAN+rVV10": 1.369, "RPBE": 1.19}, {"member": "bare RuO₂(110)", "rev-vdW-DF2": 0.508, "r²SCAN+rVV10": 0.536, "RPBE": 0.771}, {"member": "bare Si(100), with buckled dimers (p(2×2))", "note": "Its own record lists a doubt.", "r²SCAN+rVV10": 0.754, "rev-vdW-DF2": 0.553, "PBEsol": 0.477, "HSE06": 0.766}, {"member": "bare TaC(100)", "r²SCAN+rVV10": 0.656, "rev-vdW-DF2": 0.616, "RPBE": 0.576}, {"member": "bare TiC(100)", "r²SCAN+rVV10": 0.252, "rev-vdW-DF2": 0.245, "RPBE": 0.184}, {"member": "bare TiN(100)", "note": "Its own record lists a doubt.", "r²SCAN+rVV10": 1.03, "rev-vdW-DF2": 0.869, "RPBE": 0.837}, {"member": "bare TiN(111), ending in Ti", "note": "Its own record lists a doubt.", "rev-vdW-DF2": 0.278, "r²SCAN+rVV10": 0.248, "RPBE": 0.254}, {"member": "bare WC(0001), ending in W", "r²SCAN+rVV10": 0.381, "rev-vdW-DF2": 0.417, "RPBE": 0.395}, {"member": "bare ZrN(100)", "note": "Its own record lists a doubt.", "r²SCAN+rVV10": 2.123, "rev-vdW-DF2": 1.808, "RPBE": 1.82}, {"member": "bare monoclinic HfO₂(-111)", "note": "Its own record lists a doubt.", "r²SCAN+rVV10": 1.031, "rev-vdW-DF2": 0.967, "PBEsol": 1.067, "HSE06": 1.061}, {"member": "bare monoclinic ZrO₂(-111)", "note": "Its own record lists a doubt.", "r²SCAN+rVV10": 1.113, "PBEsol": 1.128, "HSE06": 1.158}, {"member": "bare tetragonal W₂N(001), of the β-Mo₂N type", "note": "Its own record lists a doubt.", "rev-vdW-DF2": 1.572, "r²SCAN+rVV10": 1.728, "RPBE": 1.576}, {"member": "bare α-Al₂O₃(0001)", "note": "Its own record lists a doubt.", "PBEsol": 0.579}, {"member": "bare β-Mo₂N(001)", "note": "Its own record lists a doubt.", "rev-vdW-DF2": 1.439, "r²SCAN+rVV10": 1.579, "RPBE": 1.398}, {"member": "bare θ-TaN(0001), ending in Ta", "note": "Its own record lists a doubt.", "rev-vdW-DF2": 0.421, "r²SCAN+rVV10": 0.316, "RPBE": 0.388}], "agreement": {"margin": 0.02, "all methods": {"on_each_member's_sign": {"agree": 24, "disagree": 0}, "on_each_pair's_order": {"agree": 232, "disagree": 12, "too_close_to_tell": 17}}, "rev-vdW-DF2 against r²SCAN+rVV10": {"on_each_member's_sign": {"agree": 23, "disagree": 0}, "on_each_pair's_order": {"agree": 232, "disagree": 5, "too_close_to_tell": 16}, "mean_difference": -0.0952, "mean_absolute_difference_as_percent_of_the_mean_size": 13.6, "mean_absolute_difference_in_changes_between_members_as_percent_of_their_mean_size": 21.6}, "RPBE against r²SCAN+rVV10": {"on_each_member's_sign": {"agree": 15, "disagree": 0}, "on_each_pair's_order": {"agree": 98, "disagree": 2, "too_close_to_tell": 5}, "mean_difference": -0.0845, "mean_absolute_difference_as_percent_of_the_mean_size": 14.0, "mean_absolute_difference_in_changes_between_members_as_percent_of_their_mean_size": 21.5}, "PBEsol against r²SCAN+rVV10": {"on_each_member's_sign": {"agree": 9, "disagree": 0}, "on_each_pair's_order": {"agree": 28, "disagree": 6, "too_close_to_tell": 2}, "mean_difference": -0.0233, "mean_absolute_difference_as_percent_of_the_mean_size": 22.5, "mean_absolute_difference_in_changes_between_members_as_percent_of_their_mean_size": 58.0}, "HSE06 against r²SCAN+rVV10": {"on_each_member's_sign": {"agree": 9, "disagree": 0}, "on_each_pair's_order": {"agree": 34, "disagree": 0, "too_close_to_tell": 2}, "mean_difference": -0.00456, "mean_absolute_difference_as_percent_of_the_mean_size": 5.4, "mean_absolute_difference_in_changes_between_members_as_percent_of_their_mean_size": 14.6}}}, {"quantity": "barrier for hopping, in any other direction, in eV", "methods_and_checks": ["Plane-wave PAW in the DFT code. Sites and paths were searched on a learned potential that was corrected to each member's first method, and were converged in every semilocal one, while any hybrid's values are single points. A barrier for hopping is the highest saddle on the lowest route that was found from the adatom's lowest site to a copy of it, less that site's energy. On flat faces, mostly of metals, r²SCAN+rVV10's barriers have a median error of 26% against 87 measurements, which misses our mark of 20%. Only 9 of them weren't on metals."], "members": [{"member": "bare AlN(10-10)", "r²SCAN+rVV10": 1.965, "rev-vdW-DF2": 1.941, "PBEsol": 2.014, "HSE06": 2.098}, {"member": "bare C54-TiSi₂(001)", "r²SCAN+rVV10": 1.27, "rev-vdW-DF2": 0.909, "RPBE": 0.97}, {"member": "bare GaAs(110)", "note": "Its own record lists a doubt, and the adatom is only metastable on the surface.", "r²SCAN+rVV10": 1.046, "rev-vdW-DF2": 0.906, "PBEsol": 0.933, "HSE06": 1.012}, {"member": "bare GaN(10-10)", "note": "Its own record lists a doubt, and the adatom is only metastable on the surface. A rearranged structure has an adsorption energy of -5.79 eV in r²SCAN+rVV10.", "r²SCAN+rVV10": 2.079, "rev-vdW-DF2": 2.085, "PBEsol": 1.882, "HSE06": 2.224}, {"member": "bare InAs(110)", "note": "Its own record lists a doubt, and the adatom is only metastable on the surface. A rearranged structure has an adsorption energy of -3.70 eV in r²SCAN+rVV10.", "r²SCAN+rVV10": 1.017, "rev-vdW-DF2": 0.858, "PBEsol": 0.968, "HSE06": 1.07}, {"member": "bare InP(110)", "note": "Its own record lists a doubt, and the adatom is only metastable on the surface.", "r²SCAN+rVV10": 0.786, "rev-vdW-DF2": 0.628, "PBEsol": 0.811, "HSE06": 0.779}, {"member": "bare NiAl(110)", "r²SCAN+rVV10": 0.678, "rev-vdW-DF2": 0.627, "RPBE": 0.596}, {"member": "bare NiSi(010), in the setting Pnma, whose b is the shortest axis", "note": "Its own record lists a doubt.", "r²SCAN+rVV10": 1.342, "rev-vdW-DF2": 1.099, "RPBE": 1.218}, {"member": "bare RuO₂(110)", "rev-vdW-DF2": 1.346, "r²SCAN+rVV10": 1.492, "RPBE": 1.626}, {"member": "bare Si(100), with buckled dimers (p(2×2))", "note": "Its own record lists a doubt.", "r²SCAN+rVV10": 1.232, "rev-vdW-DF2": 1.094, "PBEsol": 1.143, "HSE06": 1.288}, {"member": "bare monoclinic HfO₂(-111)", "note": "Its own record lists a doubt.", "r²SCAN+rVV10": 1.304, "PBEsol": 1.593, "HSE06": 1.316}, {"member": "bare monoclinic ZrO₂(-111)", "note": "Its own record lists a doubt.", "r²SCAN+rVV10": 1.49, "PBEsol": 1.568, "HSE06": 1.445}], "agreement": {"margin": 0.02, "all methods": {"on_each_member's_sign": {"agree": 12, "disagree": 0}, "on_each_pair's_order": {"agree": 51, "disagree": 4, "too_close_to_tell": 3}}, "rev-vdW-DF2 against r²SCAN+rVV10": {"on_each_member's_sign": {"agree": 10, "disagree": 0}, "on_each_pair's_order": {"agree": 41, "disagree": 1, "too_close_to_tell": 3}, "mean_difference": -0.141, "mean_absolute_difference_as_percent_of_the_mean_size": 11.0, "mean_absolute_difference_in_changes_between_members_as_percent_of_their_mean_size": 22.5}, "PBEsol against r²SCAN+rVV10": {"on_each_member's_sign": {"agree": 8, "disagree": 0}, "on_each_pair's_order": {"agree": 25, "disagree": 3}, "mean_difference": -0.000875, "mean_absolute_difference_as_percent_of_the_mean_size": 8.1, "mean_absolute_difference_in_changes_between_members_as_percent_of_their_mean_size": 31.9}, "HSE06 against r²SCAN+rVV10": {"on_each_member's_sign": {"agree": 8, "disagree": 0}, "on_each_pair's_order": {"agree": 27, "disagree": 1}, "mean_difference": 0.0391, "mean_absolute_difference_as_percent_of_the_mean_size": 4.4, "mean_absolute_difference_in_changes_between_members_as_percent_of_their_mean_size": 15.8}, "RPBE against r²SCAN+rVV10": {"on_each_member's_sign": {"agree": 4, "disagree": 0}, "on_each_pair's_order": {"agree": 6, "disagree": 0}, "mean_difference": -0.093, "mean_absolute_difference_as_percent_of_the_mean_size": 13.4, "mean_absolute_difference_in_changes_between_members_as_percent_of_their_mean_size": 53.5}}}, {"quantity": "adsorption energy, in eV", "methods_and_checks": ["Plane-wave PAW in the DFT code. Sites and paths were searched on a learned potential that was corrected to each member's first method, and were converged in every semilocal one, while any hybrid's values are single points. An adsorption energy is from the clean slab and the free atom, and is negative where the atom binds. Against 26 measured adsorption energies of metal atoms, nearly all on metals, r²SCAN+rVV10's median error is 26% (0.53 eV; always guessing the measured median gives 15%), and it binds too strongly in 21. That misses our mark of 10%."], "members": [{"member": "bare AlN(10-10)", "r²SCAN+rVV10": -3.388, "rev-vdW-DF2": -3.414, "PBEsol": -3.71, "HSE06+D3(BJ)": -3.499}, {"member": "bare C54-TiSi₂(001)", "r²SCAN+rVV10": -5.288, "rev-vdW-DF2": -5.011, "RPBE": -4.62}, {"member": "bare CoSi₂(111), ending in a Si–Co–Si trilayer", "r²SCAN+rVV10": -5.31, "rev-vdW-DF2": -4.806, "RPBE": -4.495}, {"member": "bare GaAs(110)", "note": "Its own record lists a doubt, and the adatom is only metastable on the surface.", "r²SCAN+rVV10": -2.84, "rev-vdW-DF2": -2.883, "PBEsol": -3.194, "HSE06+D3(BJ)": -2.928}, {"member": "bare GaN(10-10)", "note": "Its own record lists a doubt, and the adatom is only metastable on the surface. A rearranged structure has an adsorption energy of -5.79 eV in r²SCAN+rVV10.", "r²SCAN+rVV10": -3.587, "rev-vdW-DF2": -3.672, "PBEsol": -3.684, "HSE06+D3(BJ)": -3.699}, {"member": "bare Ge(100), with buckled dimers (p(2×2))", "note": "Its own record lists a doubt, and the adatom is only metastable on the surface.", "r²SCAN+rVV10": -3.721, "rev-vdW-DF2": -3.748, "PBEsol": -4.05, "HSE06+D3(BJ)": -3.733}, {"member": "bare InAs(110)", "note": "Its own record lists a doubt, and the adatom is only metastable on the surface. A rearranged structure has an adsorption energy of -3.70 eV in r²SCAN+rVV10.", "r²SCAN+rVV10": -2.814, "rev-vdW-DF2": -2.901, "PBEsol": -3.242, "HSE06+D3(BJ)": -2.977}, {"member": "bare InP(110)", "note": "Its own record lists a doubt, and the adatom is only metastable on the surface.", "r²SCAN+rVV10": -2.852, "rev-vdW-DF2": -2.887, "PBEsol": -3.239, "HSE06+D3(BJ)": -2.902}, {"member": "bare MgO(100)", "note": "Its own record lists a doubt.", "r²SCAN+rVV10": -2.247, "rev-vdW-DF2": -1.989, "PBEsol": -2.202, "HSE06+D3(BJ)": -2.31}, {"member": "bare NiAl(110)", "r²SCAN+rVV10": -4.559, "rev-vdW-DF2": -4.335, "RPBE": -3.915}, {"member": "bare NiSi(010), in the setting Pnma, whose b is the shortest axis", "note": "Its own record lists a doubt.", "r²SCAN+rVV10": -5.431, "rev-vdW-DF2": -5.141, "RPBE": -4.784}, {"member": "bare RuAl(110)", "note": "Its own record lists a doubt.", "rev-vdW-DF2": -5.683, "r²SCAN+rVV10": -5.943, "RPBE": -5.178}, {"member": "bare RuO₂(110)", "rev-vdW-DF2": -5.598, "r²SCAN+rVV10": -5.72, "RPBE": -5.088}, {"member": "bare Si(100), with buckled dimers (p(2×2))", "note": "Its own record lists a doubt.", "r²SCAN+rVV10": -4.242, "rev-vdW-DF2": -3.986, "PBEsol": -4.336, "HSE06+D3(BJ)": -4.188}, {"member": "bare TaC(100)", "r²SCAN+rVV10": -4.729, "rev-vdW-DF2": -4.566, "RPBE": -4.048}, {"member": "bare TiC(100)", "r²SCAN+rVV10": -4.045, "rev-vdW-DF2": -4.048, "RPBE": -3.439}, {"member": "bare TiN(100)", "note": "Its own record lists a doubt.", "r²SCAN+rVV10": -4.235, "rev-vdW-DF2": -4.047, "RPBE": -3.443}, {"member": "bare TiN(111), ending in Ti", "note": "Its own record lists a doubt.", "rev-vdW-DF2": -5.212, "r²SCAN+rVV10": -5.315, "RPBE": -4.743}, {"member": "bare WC(0001), ending in W", "r²SCAN+rVV10": -5.15, "rev-vdW-DF2": -5.024, "RPBE": -4.514}, {"member": "bare ZrN(100)", "note": "Its own record lists a doubt.", "r²SCAN+rVV10": -5.124, "rev-vdW-DF2": -4.754, "RPBE": -4.257}, {"member": "bare anatase TiO₂(101)", "note": "Its own record lists a doubt, and the adatom is only metastable on the surface. A rearranged structure has an adsorption energy of -5.18 eV in r²SCAN+rVV10.", "r²SCAN+rVV10": -4.279, "rev-vdW-DF2": -4.332, "PBEsol": -4.681, "HSE06+D3(BJ)": -3.773}, {"member": "bare cubic TaN(100), distorted", "note": "Its own record lists a doubt, and the adatom is only metastable on the surface. A rearranged structure has an adsorption energy of -4.54 eV in rev-vdW-DF2.", "rev-vdW-DF2": -4.413, "r²SCAN+rVV10": -4.64, "RPBE": -3.867}, {"member": "bare monoclinic HfO₂(-111)", "note": "Its own record lists a doubt.", "r²SCAN+rVV10": -3.197, "rev-vdW-DF2": -3.107, "PBEsol": -3.472, "HSE06+D3(BJ)": -3.275}, {"member": "bare monoclinic ZrO₂(-111)", "note": "Its own record lists a doubt.", "r²SCAN+rVV10": -3.381, "rev-vdW-DF2": -3.299, "PBEsol": -3.654, "HSE06+D3(BJ)": -3.466}, {"member": "bare rutile TiO₂(110)", "note": "Its own record lists a doubt, and the adatom is only metastable on the surface. A rearranged structure has an adsorption energy of -5.52 eV in r²SCAN+rVV10.", "r²SCAN+rVV10": -4.637, "rev-vdW-DF2": -4.728, "PBEsol": -5.02, "HSE06+D3(BJ)": -4.175}, {"member": "bare tetragonal W₂N(001), of the β-Mo₂N type", "note": "Its own record lists a doubt.", "rev-vdW-DF2": -5.857, "r²SCAN+rVV10": -6.215, "RPBE": -5.332}, {"member": "bare α-Al₂O₃(0001)", "note": "Its own record lists a doubt.", "r²SCAN+rVV10": -2.462, "rev-vdW-DF2": -2.6, "PBEsol": -2.737, "HSE06+D3(BJ)": -2.551}, {"member": "bare β-Mo₂N(001)", "note": "Its own record lists a doubt.", "rev-vdW-DF2": -5.56, "r²SCAN+rVV10": -5.811, "RPBE": -4.954}, {"member": "bare β-Si₃N₄(0001)", "note": "Its own record lists a doubt, and the adatom is only metastable on the surface. A rearranged structure has an adsorption energy of -5.54 eV in r²SCAN+rVV10.", "r²SCAN+rVV10": -4.856, "rev-vdW-DF2": -4.83, "PBEsol": -5.076, "HSE06+D3(BJ)": -4.926}, {"member": "bare θ-TaN(0001), ending in Ta", "note": "Its own record lists a doubt.", "rev-vdW-DF2": -5.42, "r²SCAN+rVV10": -5.656, "RPBE": -5.022}], "agreement": {"margin": 0.02, "all methods": {"on_each_member's_sign": {"agree": 30, "disagree": 0}, "on_each_pair's_order": {"agree": 412, "disagree": 15, "too_close_to_tell": 8}}, "rev-vdW-DF2 against r²SCAN+rVV10": {"on_each_member's_sign": {"agree": 30, "disagree": 0}, "on_each_pair's_order": {"agree": 417, "disagree": 8, "too_close_to_tell": 10}, "mean_difference": 0.127, "mean_absolute_difference_as_percent_of_the_mean_size": 3.8, "mean_absolute_difference_in_changes_between_members_as_percent_of_their_mean_size": 14.5}, "RPBE against r²SCAN+rVV10": {"on_each_member's_sign": {"agree": 16, "disagree": 0}, "on_each_pair's_order": {"agree": 113, "disagree": 4, "too_close_to_tell": 3}, "mean_difference": 0.717, "mean_absolute_difference_as_percent_of_the_mean_size": 13.8, "mean_absolute_difference_in_changes_between_members_as_percent_of_their_mean_size": 16.4}, "PBEsol against r²SCAN+rVV10": {"on_each_member's_sign": {"agree": 14, "disagree": 0}, "on_each_pair's_order": {"agree": 86, "disagree": 2, "too_close_to_tell": 3}, "mean_difference": -0.271, "mean_absolute_difference_as_percent_of_the_mean_size": 8.0, "mean_absolute_difference_in_changes_between_members_as_percent_of_their_mean_size": 16.1}, "HSE06+D3(BJ) against r²SCAN+rVV10": {"on_each_member's_sign": {"agree": 14, "disagree": 0}, "on_each_pair's_order": {"agree": 85, "disagree": 3, "too_close_to_tell": 3}, "mean_difference": 0.00721, "mean_absolute_difference_as_percent_of_the_mean_size": 4.0, "mean_absolute_difference_in_changes_between_members_as_percent_of_their_mean_size": 20.0}}}]}